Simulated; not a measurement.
{"title": "Selective deposition: a molecule's loss from a full layer of AcOH [acetic acid] on amorphous Si₃N₄ with 4.3 NH₂ and 4.3 NH per nm², by heat", "notation": "A star marks what is bound to the surface. Where an atom or a bond is called the face's, it may be the layer's.", "scope": "Only a few sorts of loss were searched, and “the by-product” is whatever leaves the layer. The molecule's going back as it came isn't among them. A step that takes a proton of the face's was tried only for a molecule with one nearby. No other isomer of what leaves was searched.", "series": [{"series": "Selective deposition: a molecule's loss from a layer of AcOH [acetic acid] on each surface, by heat", "what_changes": "the surface"}, {"series": "Selective deposition: a molecule's loss from a layer of each inhibitor on amorphous Si₃N₄ with 4.3 NH₂ and 4.3 NH per nm², by heat", "what_changes": "the inhibitor"}], "method": {"slab": "The slab was cut from a glass that learned NEP potentials quenched from the melt, and that r²SCAN+rVV10 relaxed to zero stress. Its lower part is held, and the cut bonds there are capped with H. The learned PET-MAD-S 1.6 annealed both the glass and the slab's top, and r²SCAN+rVV10 then chose among several forms. It carries a layer of C₂H₃O₂ from AcOH, held by O–Si bonds, in place of some of the face's NH₂ (AcOH + NH₂* → C₂H₃O₂* + NH₃), with 5 in the cell, or 4.3 per nm². Learned potentials proposed that packing, and it's full by our own criterion. For each sort of loss up to three molecules were tried, from the half that the potential finds better held (or the nearest pairs, for a disulfide), and the easiest is given. A weaker one may go sooner, and the last ones later. For this record DFT relaxed all but the 39 held atoms of the slab's 125 (Si₃₁C₁₀H₃₃N₄₁O₁₀), in a periodic cell of 10.73 by 10.87 Å at 87° (1.16 nm²) that is 27.5 Å high.", "dft": "Plane-wave PAW DFT, with a cutoff of 540 eV (around which the plane waves fade out), the Γ point alone, Gaussian smearing of 0.01 eV and a dipole correction. Each gas is one molecule in a box, at the same cutoff. Structures were converged on r²SCAN+rVV10's own forces, to 0.03 eV/Å unless a doubt says otherwise, by our optimiser, in which a learned potential only chooses the next point. Each energy is then a single point with a search for lower electronic states, magnetic ones included. The values in HSE06-D3(BJ), optB88-vdW, rev-vdW-DF2 and ωB97M-V are such single points on r²SCAN+rVV10's structures, and not those methods' own minima or saddles.", "search_for_reactions": "The sorts of reaction were chosen by rule, from the molecule's groups and the face's sites. Each was searched with the potential PET-MAD (PET-MAD-S 1.6, learned from r²SCAN without spin), with D3(BJ) added, from many conformers at a few sites of each kind, by climbing from half-made bonds and by driving them. DFT followed the likeliest paths of the likeliest sorts, going by their tops and by how firmly their products are held. A product is its own path's, and a lower one may lie at another site. A saddle has a negative curvature in DFT, and was followed down on both sides. No barrier was searched for between the layer and a path's own start. A lower path, or another reaction altogether, may exist.", "warnings": "The optimiser's points go through the program's interface for dynamics, which can warn of a trajectory's energy whenever the search jumps to an unrelated structure. A real change of electronic state at a given structure shows against its single point, and is then listed as a doubt.", "states": "All of these are r²SCAN+rVV10's, unless a key names another method. An atom's number is its place in the cell, and a bonded neighbour is any atom within about 1.3 times the sum of the covalent radii, which at a saddle can be a mere contact. Energies count from the surface before the step, with any arriving gas far away. An imaginary wavenumber is from DFT's curvature along a direction that the optimiser's model gave, so its size is a lower limit. A slab's gap and edges are those of the whole thin slab at its k-points, surface states and underside included, so they aren't the material's own. Where a molecule has no bound empty level, its LUMO is a state of its box. The dipole is the whole cell's, and is positive where its positive end is on top. Lists of vibrations hold the other atoms still, and so can give a smaller imaginary one. Positions are those of the molecule and the atoms that hold it, with the vacuum along +z."}, "known_errors": ["This method's transition states missed our check against measurements: r²SCAN+rVV10 put 18 of 19, mostly of small molecules on silicon and metals, lower against the gas than experiments do, and was off by 0.38 eV on average (76% of their mean size, or 3.7 decades in a rate at 250 °C), and rev-vdW-DF2 by 0.30 eV (59%). A second check judged r²SCAN+rVV10's mean errors by pass marks that we fixed beforehand. Its measurements are mostly of small molecules, and its desorptions mostly of weakly bound ones, near 200 K. The 55 free-energy barriers to desorption from metals were 22% off, mostly too high, which passes, but is no better than guessing one value for all (rev-vdW-DF2 was 30% off, mostly too low, and misses). Without Au and Ag r²SCAN+rVV10's error is 32%, which would miss. The 31 on bare oxides and graphite were 18% off, which passes (rev-vdW-DF2 was 29% off, and misses). The 20 prefactors of desorption were 1.5 decades off, mostly too high, which only just passes, but is no better than guessing one value for all. The 16 free-energy barriers to a first reaction on metals were 26% off, mostly too low, which misses (rev-vdW-DF2 was 26% off, mostly too low, and misses). The 14 free-energy barriers to a layer's decomposition on metals were 51% off, mostly too high, which misses, and is no better than guessing one value for all (rev-vdW-DF2 was 50% off, and misses). The worst was four times too high, in a perfect layer that left its fragments no free site, and 3 more layers gave no value. The 10 chances that a precursor reacts at a collision were 4.2 decades off, too high in 8, which misses, and is no better than guessing one value for all (rev-vdW-DF2 was 4.0 decades off, too high in 8, and misses). About half of those references are our estimates from the dose that saturates a face, whereas the calculation is for its best site. The 12 chances that H₂ or CH₄ reacts at a collision with a metal were 1.6 decades off, too high in 12, which passes (rev-vdW-DF2 was 1.0 decades off, too high in 10, and passes). The 43 full layers' densities were 27% off, which misses. On metals the outcome was right for 42 of 43 molecules that react on heating, and 18 of 27 that leave whole, which misses. Another 5 of its slowest cases hadn't ended. No rate was checked for a precursor of Mo, Ru or Hf, on a native oxide, or for any precursor on a layer.", "Outside the rates, energies are electronic ones, extrapolated to no smearing, with no zero-point, thermal or entropy terms and no spin–orbit coupling. They hold for this slab and coverage, and the slab's size wasn't varied for this case.", "The layer is one small, perfect patch, and its neighbours' rearranging adds noise to every energy. A molecule beside a gap, a step or an earlier loss may go much sooner. One that has made further bonds to the face or to its neighbours, which this layer leaves out, may go much later.", "These are calculated steps on ideal slabs, and no forecast of whether or where a film grows, even where the methods agree. A rule that we built on such steps called 22 of 50 published cases of selective deposition rightly (44%), where always saying “no selectivity” gets 25.", "The Si₃N₄ slab isn't in its lowest form. The values here count from the slab as it was prepared, unless they say otherwise."], "doubts": ["This is one patch of 1.2 nm² of one glass, whose sites differ from each other and from other patches'. Its top has tetrahedra that share an edge, which may be unusually reactive.", "Some of these results are doubtful; see the notes after them."], "reactions": [{"sort": "leaving with a proton of the face's", "equation": "C₂H₃O₂* + H* → AcOH", "reacting_bonds": {"where_the_path's_search_began": "with the proton of an NH bonded to two Si, for the second molecule that was tried", "bonds_to_form": ["H89–O100"], "bonds_to_break": ["N65–H89", "O100–Si64"]}, "outcome": "One saddle was found on the path.", "doubts": ["Some of these results are doubtful; see the notes after them."], "values": [{"quantity": "energy of the highest saddle, from the surface before it", "eV": {"r²SCAN+rVV10": 2.13, "HSE06-D3(BJ)": 2.16, "optB88-vdW": 2.16, "rev-vdW-DF2": 2.08, "ωB97M-V": 2.2}, "agreement": "The slab's 5 methods with dispersion agree on the sign, and span 0.12 eV, or 6% of r²SCAN+rVV10's value."}, {"quantity": "reaction energy with all the products on the surface, from the surface before it", "eV": {"r²SCAN+rVV10": 1.95, "HSE06-D3(BJ)": 1.97, "optB88-vdW": 1.94, "rev-vdW-DF2": 1.85, "ωB97M-V": 2.05}, "agreement": "The slab's 5 methods with dispersion agree on the sign, and span 0.20 eV, or 10% of r²SCAN+rVV10's value."}, {"quantity": "reaction energy with the by-product in the gas, from the surface before it", "eV": {"r²SCAN+rVV10": 4.13, "HSE06-D3(BJ)": 4.16, "optB88-vdW": 4.05, "rev-vdW-DF2": 3.84, "ωB97M-V": 4.24}, "agreement": "The slab's 5 methods with dispersion agree on the sign, and span 0.40 eV, or 10% of r²SCAN+rVV10's value."}, {"quantity": "desorption energy of the by-product, which includes the surface's relaxation afterwards, with no barrier searched for", "eV": {"r²SCAN+rVV10": 2.18, "HSE06-D3(BJ)": 2.19, "optB88-vdW": 2.12, "rev-vdW-DF2": 1.99, "ωB97M-V": 2.19}, "agreement": "The slab's 5 methods with dispersion agree on the sign, and span 0.20 eV, or 9% of r²SCAN+rVV10's value."}], "states": [{"state": "the path's start", "is": "a minimum", "energy_eV": 0.08, "lengths_Å": {"H89–O100": 2.44, "N65–H89": 1.01, "O100–Si64": 2.99}, "other_bonds_since_the_reactants": "Si64–O101 formed"}, {"state": "the saddle", "is": "a saddle", "energy_eV": 2.13, "lengths_Å": {"H89–O100": 0.99, "N65–H89": 2.53, "O100–Si64": 3.29}, "angles_deg": {"N65–H89–O100": 112, "Si64–O100–H89": 69}, "imaginary_wavenumber_per_cm": 166, "bonded_neighbours_Å": {"Si64": "N65 1.62, N43 1.69, N55 1.71, O101 1.78", "N65": "Si64 1.62, Si47 1.66", "H89": "O100 0.99", "O100": "H89 0.99, C99 1.28"}, "bader_charges_e": {"Si64": 3.22, "N65": -2.32, "H89": 0.67, "O100": -1.19}, "gap_eV": {"r²SCAN+rVV10": 2.36, "HSE06-D3(BJ)": 3.43}, "dipole_e_Å": 0.2, "other_bonds_since_the_reactants": "Si64–O101 formed"}, {"state": "the path's end", "is": "a minimum", "energy_eV": 1.95, "lengths_Å": {"H89–O100": 1.03, "N65–H89": 3.61, "O100–Si64": 3.7}, "bonded_neighbours_Å": {"Si64": "N65 1.61, N43 1.69, N55 1.72, O101 1.77", "N65": "Si64 1.61, Si47 1.65", "H89": "O100 1.03", "O100": "H89 1.03, C99 1.28"}, "bader_charges_e": {"Si64": 3.22, "N65": -2.31, "H89": 0.69, "O100": -1.22}, "gap_eV": {"r²SCAN+rVV10": 2.63, "HSE06-D3(BJ)": 3.69}, "dipole_e_Å": 0.18, "other_bonds_since_the_reactants": "Si64–O101 formed"}, {"state": "the surface after the step", "is": "a minimum", "bonded_neighbours_Å": {"Si64": "N65 1.60, N43 1.64, N55 1.67, Si47 2.56", "N65": "Si64 1.60, Si47 1.68"}, "bader_charges_e": {"Si64": 3.08, "N65": -2.29}, "gap_eV": {"r²SCAN+rVV10": 3.75, "HSE06-D3(BJ)": 4.68}, "band_edges_from_the_vacuum_eV": {"r²SCAN+rVV10": {"highest_filled": -5.69, "lowest_empty": -1.94}, "HSE06-D3(BJ)": {"highest_filled": -6.33, "lowest_empty": -1.66}}, "dipole_e_Å": -0.28}, {"state": "the leaving gas", "is": "a molecule of C₂H₄O₂", "lengths_Å": {"H89–O100": 0.97}, "bonded_neighbours_Å": {"H89": "O100 0.97", "O100": "H89 0.97, C99 1.36"}, "bader_charges_e": {"H89": 0.59, "O100": -1.15}, "homo_lumo_gap_eV": {"r²SCAN+rVV10": 6.05, "HSE06-D3(BJ)": 7.22}}], "vibrations_at_its_top": {"method": "r²SCAN+rVV10, harmonic, with imaginary wavenumbers written as negative", "moving_atoms": "C2H4NO3Si", "zero_point_energy_less_the_reactants_eV": -0.0, "wavenumbers_per_cm": [3382, 3172, 3097, 3013, 1597, 1539, 1455, 1431, 1368, 1259, 1153, 1147, 1055, 1040, 936, 777, 692, 626, 596, 558, 512, 449, 428, 421, 324, 279, 247, 178, 140, 134, 91, 38, -173]}, "positions_Å": {"the saddle": "N43 6.94 7.64 11.13; Si47 9.97 5.76 11.49; N55 8.98 8.85 12.32; Si64 8.02 7.44 12.40; N65 8.70 5.98 12.54; H89 7.65 5.55 14.81; C98 7.91 8.56 15.97; C99 7.61 7.44 15.06; O100 7.87 6.25 15.47; O101 7.12 7.68 13.92; H102 7.04 9.21 16.04; H103 8.70 9.15 15.49; H104 8.23 8.22 16.95", "the surface after the step": "N43 6.98 7.62 11.06; Si47 10.00 5.73 11.50; N55 8.98 8.86 12.35; Si64 8.18 7.41 12.16; N65 8.70 5.95 12.53"}, "notes_on_the_results": {"doubts": ["At the path's start Si64–O100 parted already. No saddle was located for that, and one may lie higher.", "At the saddle none of the step's own bonds is clearly forming or breaking: each is either well beyond a bond's length or little changed by the unstable mode, in which H89 moves most. So it's either a very loose saddle or that of another motion on the way, such as a group's turning. Values that rest on it are this path's, and a better path may lie lower."]}}, {"sort": "loss of its tail with a proton of the face's", "equation": "C₂H₃O₂* + H* → CH₄ + CO₂*", "reacting_bonds": {"where_the_path's_search_began": "with the proton of an NH bonded to two Si, for the second molecule that was tried", "bonds_to_form": ["H88–C98"], "bonds_to_break": ["C99–C98", "N67–H88"], "pairs_that_the_search_drew_together": ["C99–N67"]}, "outcome": "One saddle was found on the path.", "values": [{"quantity": "energy of the highest saddle, from the surface before it", "eV": {"r²SCAN+rVV10": 3.8, "HSE06-D3(BJ)": 4.0, "optB88-vdW": 3.64, "rev-vdW-DF2": 3.59, "ωB97M-V": 4.15}, "agreement": "The slab's 5 methods with dispersion agree on the sign, and span 0.56 eV, or 15% of r²SCAN+rVV10's value."}, {"quantity": "reaction energy with all the products on the surface, from the surface before it", "eV": {"r²SCAN+rVV10": 0.31, "HSE06-D3(BJ)": 0.36, "optB88-vdW": 0.25, "rev-vdW-DF2": 0.24, "ωB97M-V": 0.36}, "agreement": "The slab's 5 methods with dispersion agree on the sign, and span 0.12 eV, or 39% of r²SCAN+rVV10's value."}, {"quantity": "reaction energy with the by-product in the gas, from the surface before it", "eV": {"r²SCAN+rVV10": 0.43, "HSE06-D3(BJ)": 0.49, "optB88-vdW": 0.41, "rev-vdW-DF2": 0.34, "ωB97M-V": 0.49}, "agreement": "The slab's 5 methods with dispersion agree on the sign, and span 0.15 eV, or 35% of r²SCAN+rVV10's value."}, {"quantity": "desorption energy of the by-product, which includes the surface's relaxation afterwards, with no barrier searched for", "eV": {"r²SCAN+rVV10": 0.12, "HSE06-D3(BJ)": 0.13, "optB88-vdW": 0.16, "rev-vdW-DF2": 0.1, "ωB97M-V": 0.13}, "agreement": "The slab's 5 methods with dispersion agree on the sign, and span 0.06 eV, or 50% of r²SCAN+rVV10's value."}], "states": [{"state": "the saddle", "is": "a saddle", "energy_eV": 3.8, "lengths_Å": {"H88–C98": 1.22, "C99–C98": 2.05, "N67–H88": 1.67, "C99–N67": 2.31}, "angles_deg": {"C99–C98–H88": 49, "N67–H88–C98": 171}, "imaginary_wavenumber_per_cm": 734, "bonded_neighbours_Å": {"N67": "Si60 1.70, Si52 1.72", "H88": "C98 1.22", "C98": "H103 1.09, H102 1.09, H104 1.09, H88 1.22", "C99": "O101 1.17, O100 1.27"}, "bader_charges_e": {"N67": -2.16, "H88": 0.24, "C98": -0.21, "C99": 2.09}, "gap_eV": {"r²SCAN+rVV10": 2.96, "HSE06-D3(BJ)": 3.97}, "dipole_e_Å": 0.09}, {"state": "the path's end", "is": "a minimum", "energy_eV": 0.31, "lengths_Å": {"H88–C98": 1.09, "C99–C98": 3.77, "N67–H88": 4.84, "C99–N67": 1.38}, "bonded_neighbours_Å": {"N67": "C99 1.38, Si52 1.78, Si60 1.78", "H88": "C98 1.09", "C98": "H88 1.09, H104 1.09, H102 1.09, H103 1.09", "C99": "O101 1.20, O100 1.39, N67 1.38"}, "bader_charges_e": {"N67": -1.94, "H88": 0.02, "C98": 0.01, "C99": 2.08}, "gap_eV": {"r²SCAN+rVV10": 4.08, "HSE06-D3(BJ)": 5.02}, "dipole_e_Å": -0.41}, {"state": "the surface after the step", "is": "a minimum", "lengths_Å": {"C99–N67": 1.39}, "bonded_neighbours_Å": {"N67": "C99 1.39, Si52 1.77, Si60 1.78", "C99": "O101 1.20, O100 1.39, N67 1.39"}, "bader_charges_e": {"N67": -1.93, "C99": 2.08}, "gap_eV": {"r²SCAN+rVV10": 4.07, "HSE06-D3(BJ)": 5.01}, "band_edges_from_the_vacuum_eV": {"r²SCAN+rVV10": {"highest_filled": -5.89, "lowest_empty": -1.83}, "HSE06-D3(BJ)": {"highest_filled": -6.55, "lowest_empty": -1.55}}, "dipole_e_Å": -0.41}]}], "rates": {"about": "Rates are by transition-state theory, from each named method's energies on r²SCAN+rVV10's structures, with a value for each temperature. The spread is the range of the methods' logarithms. rev-vdW-DF2 and optB88-vdW are close kin, so their agreement shows little. Gases are ideal, with their translation, rigid rotation, symmetry number and spin. Calculated vibrations are r²SCAN+rVV10's harmonic ones, of the whole molecule and of the surface's light atoms that it engages. A small imaginary one counts as real, and any under 50 cm⁻¹ is raised to that. Estimated vibrations come from a rule of ours, which turns a gas's rigid motions into soft vibrations and is fitted to calculated ones, so their prefactors are only typical ones. On 919 calculated states, most of them outside that fit, it misses the free energy's thermal part by 12% on average (about 13-fold in a rate at 280 °C), and by far more with bulky ligands, so it's shifted to match a like calculated state where there is one. Every site is taken to cover 0.2 nm², to match the calculated one, to ignore its neighbours and to trap each molecule that strikes it while it's empty. Desorption follows from that by detailed balance. “At once” marks a constant over kT/h, about 10¹³ s⁻¹, where this theory fails and no spread is given. A reaction's rate is how fast an unreacted site is converted for good, if that were its only reaction. A layer's group that leaves as a molecule counts as lost only once it's in the gas. Tunnelling, other conformers and a weakly bound molecule's free gliding are left out, so the spread isn't the whole error. These are single steps on an ideal face, and not rates of growth.", "celsius": [150, 250, 350, 450], "reactions": [{"equation": "C₂H₃O₂* + H* → AcOH", "vibrations": "calculated", "over_its_transition_state": {"log10_prefactor_per_second_at_250_C": 12.5, "arrhenius_activation_energy_eV_at_250_C": {"r²SCAN+rVV10": 2.14, "rev-vdW-DF2": 2.08, "optB88-vdW": 2.16, "HSE06-D3(BJ)": 2.17, "ωB97M-V": 2.2}, "log10_rate_constant_per_second": {"r²SCAN+rVV10": [-12.9, -8.0, -4.7, -2.3], "rev-vdW-DF2": [-12.3, -7.5, -4.3, -2.0], "optB88-vdW": [-13.2, -8.3, -4.9, -2.5], "HSE06-D3(BJ)": [-13.2, -8.3, -5.0, -2.5], "ωB97M-V": [-13.7, -8.7, -5.3, -2.8], "spread": [1.4, 1.2, 1.0, 0.8]}}, "log10_reverse_rate_constant_per_second": {"r²SCAN+rVV10": [10.3, 10.8, 11.1, 11.4], "rev-vdW-DF2": [9.8, 10.4, 10.8, 11.1], "optB88-vdW": [9.8, 10.4, 10.8, 11.1], "HSE06-D3(BJ)": [10.2, 10.7, 11.0, 11.3], "ωB97M-V": [10.7, 11.1, 11.4, 11.6], "spread": [0.9, 0.7, 0.6, 0.5]}, "desorption_of_its_by_product": {"log10_prefactor_per_second_at_250_C": 18.3, "arrhenius_activation_energy_eV_at_250_C": {"r²SCAN+rVV10": 2.11, "rev-vdW-DF2": 1.92, "optB88-vdW": 2.05, "HSE06-D3(BJ)": 2.12, "ωB97M-V": 2.12}, "log10_rate_constant_per_second": {"r²SCAN+rVV10": [-6.9, -2.1, 1.2, 3.5], "rev-vdW-DF2": [-4.6, -0.2, 2.7, 4.9], "optB88-vdW": [-6.1, -1.4, 1.7, 4.0], "HSE06-D3(BJ)": [-7.0, -2.1, 1.1, 3.5], "ωB97M-V": [-7.0, -2.2, 1.1, 3.4], "spread": [2.4, 2.0, 1.6, 1.5]}}, "log10_rate_per_site_per_second_if_it_were_the_only_reaction": {"r²SCAN+rVV10": [-30.1, -20.9, -14.6, -10.2], "rev-vdW-DF2": [-26.7, -18.1, -12.3, -8.2], "optB88-vdW": [-29.2, -20.1, -14.0, -9.6], "HSE06-D3(BJ)": [-30.4, -21.1, -14.9, -10.4], "ωB97M-V": [-31.4, -21.9, -15.5, -10.9], "spread": [4.7, 3.8, 3.2, 2.7]}}, {"equation": "C₂H₃O₂* + H* → CH₄ + CO₂*", "vibrations": "calculated and estimated", "over_its_transition_state": {"log10_prefactor_per_second_at_250_C": 13.2, "log10_rate_constant_per_second": {"r²SCAN+rVV10": [-30.5, -22.2, -16.5, -12.4], "rev-vdW-DF2": [-28.1, -20.2, -14.8, -10.9], "optB88-vdW": [-28.6, -20.6, -15.2, -11.2], "HSE06-D3(BJ)": [-32.8, -24.1, -18.1, -13.7], "ωB97M-V": [-34.6, -25.5, -19.3, -14.8], "spread": [6.5, 5.3, 4.5, 3.9]}}, "log10_rate_per_site_per_second_if_it_were_the_only_reaction": {"r²SCAN+rVV10": [-30.5, -22.2, -16.5, -12.4], "rev-vdW-DF2": [-28.1, -20.2, -14.8, -10.9], "optB88-vdW": [-28.6, -20.6, -15.2, -11.2], "HSE06-D3(BJ)": [-32.8, -24.1, -18.1, -13.7], "ωB97M-V": [-34.6, -25.5, -19.3, -14.8], "spread": [6.5, 5.3, 4.5, 3.9]}}]}, "notes_on_the_results": {"doubts": ["The layer is crowded, in that its weakest molecule gains 0.3 eV less than a lone one in r²SCAN+rVV10. Any one molecule's loss can relieve that, so a fast loss may only thin the layer."]}, "run_times": ["r²SCAN+rVV10 relaxation, with the learned potential PET-MAD choosing the steps, 3 runs (117 to 125 atoms): 73 to 100 s each on 16 vCPUs (AMD EPYC).", "r²SCAN+rVV10 single point, with a search for lower electronic states, 11 runs (117 to 125 atoms): 54 to 187 s each on 16 vCPUs (AMD EPYC, Intel Xeon).", "search for the step's paths with the learned potential PET-MAD and D3(BJ), 2 runs (125 atoms): 1,219 to 5,175 s each on 32 vCPUs (AMD EPYC).", "r²SCAN+rVV10 search for saddles and their ends in the DFT code, with the learned potential PET-MAD choosing the steps, 2 runs (125 atoms): 1,050 to 2,673 s each on 16 vCPUs (AMD EPYC).", "r²SCAN+rVV10 relaxation of a molecule in the DFT code, with the learned potential PET-MAD choosing the steps, 2 runs (5 to 8 atoms): 18 to 38 s each on 8 vCPUs (AMD EPYC).", "r²SCAN+rVV10 single point of a molecule in the DFT code, with a search for lower electronic states, 2 runs (5 to 8 atoms): 21 to 36 s each on 8 vCPUs (AMD EPYC).", "rev-vdW-DF2 single point of a molecule in the DFT code, with a search for lower electronic states, 2 runs (5 to 8 atoms): 14 to 23 s each on 8 vCPUs (AMD EPYC).", "optB88-vdW single point of a molecule in the DFT code, with a search for lower electronic states, 2 runs (5 to 8 atoms): 17 to 22 s each on 8 vCPUs (Intel Xeon).", "HSE06-D3(BJ) single point of a molecule in the DFT code, with a search for lower electronic states, 2 runs (5 to 8 atoms): 19 to 24 s each on 8 vCPUs (AMD EPYC).", "ωB97M-V single point of a molecule in the DFT code, with a search for lower electronic states, 2 runs (5 to 8 atoms): 47 to 70 s each on 8 vCPUs (AMD EPYC).", "rev-vdW-DF2 single point, with a search for lower electronic states (125 atoms): 62 s on 16 vCPUs (AMD EPYC).", "optB88-vdW single point, with a search for lower electronic states (125 atoms): 41 s on 16 vCPUs (AMD EPYC).", "HSE06-D3(BJ) single point, with a search for lower electronic states (125 atoms): 17 s on one H200.", "ωB97M-V single point, with a search for lower electronic states (125 atoms): 27 s on one H200.", "rev-vdW-DF2 single points on 3 structures in the DFT code, with a search for lower electronic states, 2 runs (125 atoms): 124 to 154 s each on 16 vCPUs (AMD EPYC).", "optB88-vdW single points on 3 structures in the DFT code, with a search for lower electronic states, 2 runs (125 atoms): 105 to 152 s each on 16 vCPUs (AMD EPYC, Intel Xeon).", "HSE06-D3(BJ) single points on 3 structures in the DFT code, with a search for lower electronic states, 2 runs (125 atoms): 34 to 58 s each on one H200.", "ωB97M-V single points on 3 structures in the DFT code, with a search for lower electronic states, 2 runs (125 atoms): 79 to 86 s each on one H200.", "r²SCAN+rVV10 force constants by finite differences in the DFT code, 7 runs (117 to 125 atoms): 133 to 838 s each on 16 vCPUs (AMD EPYC).", "r²SCAN+rVV10 force constants by finite differences in the DFT code (8 atoms): 178 s on 8 vCPUs (AMD EPYC)."]}